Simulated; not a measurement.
{"formula": "K2Li2P2O7", "space_group": "C2/c", "property": "band gap", "method": {"name": "HSE06, without phonons or spin–orbit coupling, but for the values that name the coupling", "program": "dft"}, "values": {"band_gap_eV": 7.09, "gap_type": "direct", "valence_top_at": "Γ", "conduction_bottom_at": "Γ", "least_direct_gap_eV": 7.09, "band_gap_with_spin_orbit_eV": 7.09}, "structure": {"cell": {"a": 9.809, "b": 5.511, "c": 13.408, "beta": 110.29}, "sites": [["K", "8f", 0.0836, 0.1538, 0.1395], ["Li", "8f", 0.2137, 0.3698, 0.5709], ["P", "8f", 0.0863, 0.3515, 0.8652], ["O", "4e", 0, 0.5216, 0.25], ["O", "8f", 0.0282, 0.3027, 0.5852], ["O", "8f", 0.1597, 0.1246, 0.8438], ["O", "8f", 0.191, 0.4469, 0.422]], "relaxed_in": "r²SCAN", "starting_structure": "a calculated one from the Open Quantum Materials Database"}, "ground_state": {"method": "r²SCAN", "program": "dft", "energy_above_hull_meV_per_atom": 0, "band_gap_eV": 5.97, "magnetic_order": "none"}, "notes_on_the_results": {"notes": ["Spin–orbit coupling doesn't change the gap in r²SCAN on this structure, and so is taken not to change HSE06's."], "on_the_method": {"known_error": "In our tests on 19 crystals other than halides to which it gave over 6 eV, HSE06 missed the measured gap, mostly an edge of absorption, by 0.65 eV on average, and was usually too narrow."}}, "run_times": {"this_property": ["HSE06 single point with band energies (26 atoms, 15 k-points, bands at 5 k-points): 33 s on 16 vCPUs (Intel Xeon).", "r²SCAN+SOC single point with band energies (26 atoms, 32 k-points, with a search for the band edges over many further k-points): 23 s on 16 vCPUs (Intel Xeon).", "Together these used 15 vCPU-minutes.", "Of these, the runs added for a study of the band edges with spin–orbit coupling (methods run: r²SCAN+SOC) used 6.1 vCPU-minutes.", "A calculation may also rest on runs that weren't added for it."]}}